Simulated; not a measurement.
{"formula": "SrMgBiI", "space_group": "R-3m", "property": "band gap", "method": {"name": "HSE06, without phonons or spin–orbit coupling, but for the values that name the coupling", "program": "dft", "known_error": "In our tests on 56 compounds of Tl, Pb or Bi, HSE06 without spin–orbit coupling missed the measured gap by 0.5 eV on average, and was usually too wide."}, "notes": ["The change that spin–orbit coupling makes to the gap is from HSE06 made self-consistent with it.", "In our tests on 16 gaps under 4 eV, HSE06 with the coupling was 0.2 eV narrower than measured on average, and it can be 1 eV narrower in an ionic crystal.", "Coordinates of k are in the reciprocal axes of the conventional cell."], "structure": {"cell": {"a": 4.785, "c": 44.535}, "sites": [["Sr", "6c", 0, 0, 0.0897], ["Mg", "6c", 0, 0, 0.311], ["Bi", "6c", 0, 0, 0.3774], ["I", "6c", 0, 0, 0.2039]], "relaxed_in": "r²SCAN+rVV10", "starting_structure": "a calculated one from the Alexandria database"}, "values": {"band_gap_eV": 1.85, "gap_type": "indirect", "valence_top_at": "Γ", "conduction_bottom_at": "zone-boundary point k = (0, 0.5, 1)", "least_direct_gap_eV": 1.93, "least_direct_gap_at": "Γ", "band_gap_with_spin_orbit_eV": 1.24, "least_direct_gap_with_spin_orbit_eV": 1.34}, "ground_state": {"method": "r²SCAN+rVV10", "program": "dft", "energy_above_hull_meV_per_atom": 9, "band_gap_eV": 1.67, "band_gap_with_spin_orbit_eV": 1.12, "magnetic_order": "none"}, "run_times": {"this_property": ["HSE06 single point with band energies (8 atoms, 49 k-points, bands at 3 k-points): 29 s on 16 vCPUs (Intel Xeon).", "HSE06 single point (8 atoms, 16 k-points): 16 s on 16 vCPUs (Intel Xeon).", "HSE06+SOC single point (8 atoms, 16 k-points): 49 s on 16 vCPUs (Intel Xeon).", "Together these used 25 vCPU-minutes."]}}